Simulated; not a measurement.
{"formula": "KCoF3", "space_group": "Pm-3m", "property": "effective masses", "method": {"name": "r²SCAN+U without spin–orbit coupling or phonons, as the bare bands' conductivity masses, averaged over each edge's carriers at 300 K", "program": "The DFT code and BoltzTraP2 26.3.1"}, "notes": ["The distance to the next band is the least at one k-point, among the states within 0.1 eV of the edge.", "The masses are averaged over magnetic domains.", "The moments are held in their order, which a real crystal may have lost at 300 K. Another order, even of nearly the same energy, can halve or double a heavy mass.", "Values are capped at 50 mₑ. A heavier mass is only rough, and the interpolation's noise can make it far too light.", "These masses can depend strongly on the U, and with the same U two codes differed by a quarter in one of our tests. Real carriers in such a crystal may hop as small polarons, which are left out.", "The remaining notes are on the crystal's structure and ground state.", "In our tests on five chlorides and bromides, the gap in r²SCAN with a U was up to 1.5 eV too narrow. We have tested no fluoride, whose gap may be several eV too narrow.", "r²SCAN+U can choose the wrong magnetic order, or give one to a crystal that really has none."], "caution": "Some of these results are doubtful; see the notes after them.", "structure": {"cell": {"a": 4.064}, "sites": [["K", "1a", 0, 0, 0], ["Co", "1b", 0.5, 0.5, 0.5], ["F", "3c", 0, 0.5, 0.5]], "relaxed_in": "r²SCAN+U (U = 2.3 eV on Co)", "starting_structure": "a measured one from the Crystallography Open Database"}, "values": {"electron_mass_mₑ": "over 50", "electron_density_of_states_mass_mₑ": 38, "effective_density_of_conduction_states_at_300_K_per_cm3": 6e+21, "distance_to_the_next_conduction_band_of_its_spin_eV": 0.83, "hole_mass_mₑ": 13, "hole_density_of_states_mass_mₑ": 21, "effective_density_of_valence_states_at_300_K_per_cm3": 2.4e+21, "distance_to_the_next_valence_band_of_its_spin_eV": 0.0}, "ground_state": {"method": "r²SCAN+U", "program": "dft", "energy_above_hull_meV_per_atom": 0, "magnetic_order": "antiferromagnetic"}, "notes_on_the_results": {"notes": ["Electrons: 120 mₑ in all directions. Their density-of-states mass, with all bands and valleys, is 38.4 mₑ. At the edge's own wavevector, the next band of its spin lies 0.93 eV higher. Among the states within 0.1 eV of the edge, that vertical distance falls to about 0.83 eV.", "The magnetic cell is twice as large as the crystal's primitive cell. That folds the bands, so the next band can be the same one, brought from another wavevector."], "on_the_method": {"known_error": "We have no test on magnets or on bands as narrow as its electrons' and holes', whose masses depend strongly on the functional and the U, and whose real carriers often hop as small polarons."}}, "run_times": {"this_property": ["r²SCAN+U single point with band energies, 4 runs (10 atoms, 7×7×7 k-mesh, spin-polarised): from 8 s (bands at 44 k-points) to 22 s (bands at 320 k-points) on 16 vCPUs (AMD EPYC), summing to 64 s.", "BoltzTraP2, band interpolation and Boltzmann transport (10 atoms, 6 bands, 183 irreducible k-points): 5 s on 4 vCPUs (AMD EPYC).", "Together these used 17 vCPU-minutes."]}}